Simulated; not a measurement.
{"formula": "La3NBr6", "space_group": "Pbca", "property": "spin–orbit splittings at the band edges", "method": {"name": "r²SCAN with spin–orbit coupling", "program": "dft", "known_error": "In our tests on 11 semiconductors with no atom heavier than tellurium, r²SCAN's split-off energies were typically 5% under the measured ones (in Carrier and Wei, arXiv:cond-mat/0403409), while its gaps are usually too narrow, and its spin splittings have had only one test against measurement (Sakano et al., arXiv:1205.3005)."}, "notes": ["The bands, and so the gap, were made self-consistent with spin–orbit coupling, with no atom moved.", "The crystal has an inversion, which with time reversal keeps every level twofold, so no band's spins are split.", "The remaining notes are on the crystal's structure and ground state.", "The gap of a halide in r²SCAN+rVV10 is typically 25 to 35% too narrow, by our tests."], "structure": {"cell": {"a": 11.222, "b": 11.807, "c": 17.137}, "sites": [["La", "8c", 0.01, 0.2187, 0.0504], ["La", "8c", 0.1368, 0.0206, 0.4407], ["La", "8c", 0.1549, 0.0385, 0.6734], ["N", "8c", 0.0491, 0.0918, 0.5599], ["Br", "8c", 0.035, 0.6874, 0.1247], ["Br", "8c", 0.1041, 0.5887, 0.7744], ["Br", "8c", 0.1306, 0.5611, 0.3383], ["Br", "8c", 0.1403, 0.5318, 0.5545], ["Br", "8c", 0.1653, 0.2101, 0.1914], ["Br", "8c", 0.2429, 0.2163, 0.9531]], "relaxed_in": "r²SCAN+rVV10", "starting_structure": "a calculated one from the Materials Project"}, "values": {"r²SCAN_gap_without_the_coupling_eV": 3.53, "r²SCAN_gap_with_the_coupling_eV": 3.49, "valence_top_at": "Γ", "conduction_bottom_at": "Γ", "valence_spin_splitting_meV": 0, "valence_spin_splitting_coefficient_α_eV_Å": 0, "conduction_spin_splitting_meV": 0, "conduction_spin_splitting_coefficient_α_eV_Å": 0}, "ground_state": {"method": "r²SCAN+rVV10", "program": "dft", "energy_above_hull_meV_per_atom": 0, "magnetic_order": "none"}, "notes_on_the_results": {"notes": ["Without the coupling, neither edge is a threefold level that lies clear of the other bands, so no split-off energy is given."]}, "run_times": {"this_property": ["r²SCAN single point, 2 runs (80 atoms): 19 s (4 k-points) and 41 s (24 k-points) on 16 vCPUs (Intel Xeon).", "r²SCAN single point with band energies, 2 runs (80 atoms, 4 k-points): 51 s (bands at 4 k-points) and 1.7 min (bands at 19 k-points) on 16 vCPUs (Intel Xeon).", "r²SCAN+SOC single point with band energies (80 atoms, 4 k-points, with a search for the band edges over many further k-points): 5.5 min on 16 vCPUs (Intel Xeon).", "Together these used 2.4 vCPU-hours."]}}